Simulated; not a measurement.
{"formula": "C15H11IO4", "space_group": "P-1", "property": "effective masses", "method": {"name": "r²SCAN+rVV10 without spin–orbit coupling or phonons, as the bare bands' conductivity masses, averaged over each edge's carriers at 300 K", "program": "The DFT code and BoltzTraP2 26.3.1", "known_error": "We have no test on crystals of molecules or on bands as narrow as its electrons', whose masses depend strongly on the functional, and whose real carriers often hop as small polarons."}, "notes": ["A carrier's mass is the harmonic mean over directions.", "The distance to the next band is the least at one k-point, among the states within 0.1 eV of the edge.", "A density-of-states mass gives the effective density of states at 300 K, and can lie under the conductivity mass where a band isn't parabolic.", "Spin–orbit coupling on its heavy atoms can change the masses markedly.", "Values are capped at 50 mₑ. A heavier mass is only rough, and the interpolation's noise can make it far too light.", "Coordinates of k are in the reciprocal axes of the conventional cell.", "The remaining notes are on the crystal's structure and ground state.", "In a crystal of molecules, the gap in r²SCAN+rVV10 was typically 35 to 45% narrower than by G₀W₀ in our tests."], "values": {"electron_mass_mₑ": 11, "electron_masses_by_direction_mₑ": {"at 8° from [1−10]": 7.8, "at 10° from [11−1]": 12, "at 8° from [111]": 21}, "electron_density_of_states_mass_mₑ": 9.6, "effective_density_of_conduction_states_at_300_K_per_cm3": 7.5e+20, "conduction_bottom_at": "near k = (0.13, −0.25, 0.07)", "distance_to_the_next_conduction_band_eV": 0.01, "hole_mass_mₑ": 2.6, "hole_masses_by_direction_mₑ": {"at 6° from the normal to the bc plane": 1.3, "at 5° from b": 2.6, "normal to the ab plane": "over 50"}, "hole_density_of_states_mass_mₑ": 3.2, "effective_density_of_valence_states_at_300_K_per_cm3": 1.4e+20, "valence_top_at": "zone-boundary point k = (0, 0, 0.5)", "distance_to_the_next_valence_band_eV": 0.16}, "structure": {"cell": {"a": 7.22, "b": 8.001, "c": 11.819, "alpha": 76.65, "beta": 85.29, "gamma": 83.7}, "sites": [["C", "2i", 0.0357, 0.2742, 0.4703], ["C", "2i", 0.0579, 0.2443, 0.59], ["C", "2i", 0.0695, 0.8474, 0.333], ["C", "2i", 0.1165, 0.7896, 0.5682], ["C", "2i", 0.1871, 0.753, 0.9093], ["C", "2i", 0.1837, 0.7492, 0.0269], ["C", "2i", 0.2199, 0.6136, 0.7416], ["C", "2i", 0.219, 0.9115, 0.3719], ["C", "2i", 0.2245, 0.6013, 0.8679], ["C", "2i", 0.2166, 0.5928, 0.106], ["C", "2i", 0.2416, 0.8813, 0.492], ["C", "2i", 0.2576, 0.4413, 0.0671], ["C", "2i", 0.2628, 0.445, 0.9485], ["C", "2i", 0.3148, 0.4117, 0.423], ["C", "2i", 0.3446, 1.0124, 0.287], ["H", "2i", 0.0508, 0.8721, 0.2402], ["H", "2i", 0.1724, 0.2925, 0.6224], ["H", "2i", 0.162, 0.8737, 0.8465], ["H", "2i", 0.1557, 0.8687, 0.0561], ["H", "2i", 0.21, 0.5875, 0.1987], ["H", "2i", 0.2785, 0.5028, 0.479], ["H", "2i", 0.2856, 0.3205, 0.1294], ["H", "2i", 0.3094, 0.0276, 0.195], ["H", "2i", 0.3545, 0.9307, 0.5258], ["H", "2i", 0.4008, 0.2995, 0.4687], ["H", "2i", 0.3905, 0.4721, 0.3437], ["O", "2i", 0.1301, 0.766, 0.6875], ["O", "2i", 0.15, 0.3582, 0.387], ["O", "2i", 0.2851, 0.5058, 0.6892], ["O", "2i", 0.4777, 0.0786, 0.3092], ["I", "2i", 0.3253, 0.2042, 0.9039]], "relaxed_in": "r²SCAN+rVV10", "starting_structure": "a measured one from the Crystallography Open Database"}, "ground_state": {"method": "r²SCAN+rVV10", "program": "dft", "energy_above_hull_meV_per_atom": 268, "magnetic_order": "none"}, "notes_on_the_results": {"notes": ["Holes, whose edge lies at the zone-boundary point k = (0, 0, 0.5): 1.32 mₑ at 6° from the normal to the bc plane, 2.60 at 5° from b and 470 normal to the ab plane, with a harmonic mean of 2.62. Their density-of-states mass, with all bands and valleys, is 3.21 mₑ. At the edge's own wavevector, the next band lies 0.30 eV lower. Among the states within 0.1 eV of the edge, that vertical distance falls to about 0.16 eV.", "The remaining notes are on the crystal's structure and ground state.", "Its volume ends 6% smaller than in the measured structure from which it began. The calculation leaves out thermal and zero-point expansion."]}, "run_times": {"this_property": ["r²SCAN+rVV10 single point with band energies, 6 runs (62 atoms, 18 k-points): from 16 s (bands at 1 k-point) to 49 s (bands at 262 k-points) on 16 vCPUs, summing to 3.5 min.", "BoltzTraP2, band interpolation and Boltzmann transport (62 atoms, 9 bands, 547 irreducible k-points): 5 s on 4 vCPUs (Intel Xeon).", "Together these used 56 vCPU-minutes."]}}